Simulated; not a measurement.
{"formula": "CoPd", "space_group": "Pmma", "property": "magnetic ground state among collinear orders", "method": {"name": "r²SCAN", "program": "dft", "known_error": "On metals of V to Ni other than oxides and halides in our tests, it told rightly whether a magnet has a net moment or is an antiferromagnet in 82 of 96, made strong magnets' net moments 14% too large on average, and gave moments to 13 of 22 that have no magnetic order. Its competing phases and elements may have used one too. Put on one zero, their energies agreed within 0.13 meV per atom in nine of ten, but about one magnetic run in fifty ended in another state."}, "notes": ["The moments are spins alone, and a site's is that within a sphere whose radius is about 0.4 of its atom's shortest bond.", "Moments that are too large can reverse the polarisation's sign, as they do in iron.", "r²SCAN puts the magnetic metals Cr, Fe and Co too low in energy beside many of their compounds, so one that has been made can seem unstable, most of all where that element is among its competing phases.", "In our tests r²SCAN made most magnetic metals' net moments too large, a few by over half. A weak moment can be several times too large, and even a large one may not be real."], "caution": "Some of these results are doubtful; see the notes after them.", "structure": {"cell": {"a": 4.269, "b": 2.648, "c": 4.648}, "sites": [["Co", "2e", 0.25, 0, 0.1557], ["Pd", "2f", 0.25, 0.5, 0.6732]], "relaxed_in": "r²SCAN", "starting_structure": "a calculated one from the Open Quantum Materials Database"}, "values": {"magnetic_order": "ferromagnetic", "kind_of_order_is_decided_in_this_method": true, "net_moment_μB_per_formula_unit": 2.42, "magnetisation_T": 1.07, "site_moments_μB": {"Co": 2.22, "Pd": 0.35}, "spin_polarisation_at_fermi_level_percent": -61, "list_of_orders": [{"order": "parallel spins", "energy_meV_per_magnetic_atom": 0}, {"order": "spins opposed in none of the Co–Co pairs at 2.58 Å, none at 2.65 Å, all at 3.85 Å and all at 4.65 Å", "energy_meV_per_magnetic_atom": 76}, {"order": "spins opposed in none of the Co–Co pairs at 2.58 Å, half at 2.65 Å, none at 3.85 Å and none at 4.65 Å", "energy_meV_per_magnetic_atom": 132}, {"order": "spins opposed in half of the Co–Co pairs at 2.58 Å, none at 2.65 Å, half at 3.85 Å and none at 4.65 Å", "energy_meV_per_magnetic_atom": 171}, {"order": "spins opposed in all of the Co–Co pairs at 2.58 Å, none at 2.65 Å, none at 3.85 Å and all at 4.65 Å", "energy_meV_per_magnetic_atom": 210}]}, "measured": ["Measured on PdCo (phase not stated): ordered moment 2 μB (for Co, neutron diffraction).", "Measured on CoPd (alloy, Fm-3m): ordered moment 0.35 μB (for Pd, neutron diffuse scattering).", "Measured on Co0.5Pd0.5 (alloy, Fm-3m): ordered moment 1.97 μB (for Co, magnetic diffuse neutron scattering).", "Measured on CoPd (alloy, Fm-3m): saturation moment per atom 1.165 μB (magnetic induction).", "Measured on PdCo (Fm-3m): saturation moment per atom 1.16 μB (extrapolated to 0 K and infinite field, magnetic induction)."], "ground_state": {"method": "r²SCAN", "program": "dft", "energy_above_hull_meV_per_atom": 56}, "notes_on_the_results": {"notes": ["By their coarse meshes of k-points, the list's energies can be several meV off.", "The polarisation is averaged over about 0.1 eV, and is negative since it favours the minority spin.", "This is the lowest state found from 15 collinear starts. The list's distances and energies, per Co, are from rougher runs with fewer k-points, on the structure relaxed from parallel spins. With the two compared states relaxed and with the full k-points, the best other state lies 74 meV per Co higher. The list leaves out further states, from +186 up."]}}